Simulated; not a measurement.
{"material": "amorphous B₂O₃ on GaAs", "family": "amorphous insulators on silicon, germanium and other cubic channels", "design": {"channel": "GaAs", "host": "B", "guest": null, "share": 0.1, "nitrogen": 0}, "what": "one periodic stack of amorphous B₂O₃ and GaAs(001), with two interfaces", "formula": "Ga48As40B66O111", "method": "A stack is periodic, with two abrupt interfaces on GaAs(001), and has no native oxide, interlayer, hydrogen or fixed charge. Both of the channel's faces end in Ga. The insulator has just enough extra anions to take the electrons of the faces' cut bonds. The insulator was melted and quenched between the faces by the learned potential PET-MAD, with every mass set to 25 u, under restraints that keep the channel whole, its back bonds free of anions, the anions apart and the film unpolarised. Then r²SCAN relaxed it for up to about eight steps at one k-point, with the channel's inner planes held, and lined up the two sides by the potentials at their atoms. The insulator's edges are medians over 6 cells of the glass alone, which PET-MAD quenched and r²SCAN relaxed. They are from PBE0 with 1/ε∞ of exact exchange, in one snapshot of PET-MAD's zero-point and 300 K vibrations. The channel's edges are HSE06's at r²SCAN's lattice, with the valence edge raised as spin–orbit coupling raises r²SCAN's. The code is our DFT code, but for the channel's lattice and spin–orbit shift and the glass's ε∞, which are VASP's.", "check_against_measurements": {"summary": "This method failed its check, against internal photoemission from one group on 12 channels and photoemission from seven groups on silicon. Between channels, a change in the insulator's conduction edge over the channel's valence edge was 0.68 eV off (root mean square), where 0.5 was allowed and predicting no change gives 0.70. A change of insulator was 0.69 eV off for electrons, against 0.64, and 0.87 for holes, against 0.92. Without silica, both were about twice as far off as predicting no change. Against internal photoemission, the conduction edges of insulators other than silica lay 0.5 eV too low on silicon, on average, and 0.5 eV too high on germanium. Barriers for holes were 0.7 eV too high on average, and Al₂O₃'s and HfO₂'s on silicon 0.9 to 2.3 eV too high. Nine of the alloy channels weren't compared, SiGe among them. The channel's gap, which the barrier for electrons subtracts, is unchecked, as are the density, the permittivity and the bonds.", "properties": {}}, "caveats": ["The potential feels no long-range field, and it sets where the ions near the interface end up, and so the interface's dipole. Melting eight pairs again in r²SCAN moved their mean barriers by up to 0.7 eV, and the standard errors leave that out.", "A stack has a gap if r²SCAN gives it over 0.3 eV at its one k-point. The others are averaged in, and the mean is unsound if they are the majority.", "By our own rule, a cell is partly crystallised if its cations' strongest Bragg peak is over half a perfect crystal's. Glassy ones have 0.15 to 0.4 of it, and some lie between.", "The hybrid's gaps of these glasses can miss those of real films by about 2 eV either way. Silica's is 9.9 eV against a measured 8.9 (Afanas'ev and Stesmans, 2000)."], "this_stack": {"electron_barrier_ev": 1.971, "hole_barrier_ev": 7.181, "r2scan_gap_at_one_k_point_ev": 1.404}, "mean_of_all_stacks": {"electron_barrier_ev": 3.927, "hole_barrier_ev": 5.225, "percent_with_a_gap": 100.0}, "partly_crystallised": false, "strongest_bragg_peak_of_the_cations": 0.166, "mean_atom_of_the_channel_faces": {"bonds_to_insulator_anions": 2.0, "bonds_to_insulator_cations": 0.0, "bonds_along_the_face": 0.0, "share_with_under_four_bonds": 0.0}, "largest_force_left_ev_angstrom": 0.248, "quench_ps": 13.8, "structure_from_learned_potential": {"lattice_angstrom": [[11.336, 0.0, 0.0], [0.0, 11.336, 0.0], [0.0, 0.0, 36.089]], "sites_fractional": [["Ga", 0.0124, 0.0111, 0.3903], ["Ga", 0.2319, 0.2219, 0.3925], ["Ga", 0.0058, 0.4959, 0.3899], ["Ga", 0.2515, 0.7824, 0.3877], ["Ga", 0.47, 0.9741, 0.4009], ["Ga", 0.7768, 0.2929, 0.3936], ["Ga", 0.5104, 0.5325, 0.3939], ["Ga", 0.7469, 0.7408, 0.3951], ["As", 0.1295, 0.3676, 0.3531], ["As", 0.3868, 0.1259, 0.3555], ["As", 0.1146, 0.8784, 0.3479], ["As", 0.3787, 0.641, 0.3524], ["As", 0.6238, 0.3873, 0.3557], ["As", 0.8801, 0.1417, 0.3552], ["As", 0.6226, 0.8775, 0.3585], ["As", 0.8785, 0.6274, 0.3532], ["Ga", 0.0019, 0.2521, 0.3128], ["Ga", 0.2562, 0.0046, 0.3148], ["Ga", 0.9964, 0.7474, 0.3122], ["Ga", 0.2557, 0.5031, 0.3153], ["Ga", 0.5039, 0.2535, 0.3156], ["Ga", 0.7503, 0.0053, 0.3176], ["Ga", 0.5073, 0.7567, 0.3137], ["Ga", 0.7511, 0.5034, 0.3147], ["As", 0.125, 0.125, 0.2749], ["As", 0.375, 0.375, 0.2749], ["As", 0.125, 0.625, 0.2749], ["As", 0.375, 0.875, 0.2749], ["As", 0.625, 0.125, 0.2749], ["As", 0.875, 0.375, 0.2749], ["As", 0.625, 0.625, 0.2749], ["As", 0.875, 0.875, 0.2749], ["Ga", 0.0, 0.0, 0.2356], ["Ga", 0.25, 0.25, 0.2356], ["Ga", 0.0, 0.5, 0.2356], ["Ga", 0.25, 0.75, 0.2356], ["Ga", 0.5, 0.0, 0.2356], ["Ga", 0.75, 0.25, 0.2356], ["Ga", 0.5, 0.5, 0.2356], ["Ga", 0.75, 0.75, 0.2356], ["As", 0.125, 0.375, 0.1963], ["As", 0.375, 0.125, 0.1963], ["As", 0.125, 0.875, 0.1963], ["As", 0.375, 0.625, 0.1963], ["As", 0.625, 0.375, 0.1963], ["As", 0.875, 0.125, 0.1963], ["As", 0.625, 0.875, 0.1963], ["As", 0.875, 0.625, 0.1963], ["Ga", 0.0, 0.25, 0.1571], ["Ga", 0.25, 0.0, 0.1571], ["Ga", 0.0, 0.75, 0.1571], ["Ga", 0.25, 0.5, 0.1571], ["Ga", 0.5, 0.25, 0.1571], ["Ga", 0.75, 0.0, 0.1571], ["Ga", 0.5, 0.75, 0.1571], ["Ga", 0.75, 0.5, 0.1571], ["As", 0.125, 0.125, 0.1178], ["As", 0.375, 0.375, 0.1178], ["As", 0.125, 0.625, 0.1178], ["As", 0.375, 0.875, 0.1178], ["As", 0.625, 0.125, 0.1178], ["As", 0.875, 0.375, 0.1178], ["As", 0.625, 0.625, 0.1178], ["As", 0.875, 0.875, 0.1178], ["Ga", 0.9994, 0.0016, 0.0746], ["Ga", 0.2509, 0.2429, 0.0776], ["Ga", 0.9968, 0.4992, 0.0795], ["Ga", 0.2489, 0.7514, 0.0788], ["Ga", 0.5029, 0.0021, 0.0782], ["Ga", 0.7458, 0.2502, 0.0771], ["Ga", 0.4975, 0.5025, 0.0799], ["Ga", 0.7601, 0.7442, 0.0804], ["As", 0.115, 0.3673, 0.0412], ["As", 0.3807, 0.1242, 0.036], ["As", 0.1297, 0.8642, 0.0356], ["As", 0.3768, 0.6274, 0.0412], ["As", 0.6178, 0.3838, 0.0399], ["As", 0.8583, 0.1224, 0.035], ["As", 0.6359, 0.8694, 0.0446], ["As", 0.8796, 0.6244, 0.04], ["Ga", 0.9624, 0.278, 0.0011], ["Ga", 0.2902, 0.9568, 0.0006], ["Ga", 0.0348, 0.7006, 0.9975], ["Ga", 0.2391, 0.5032, 0.0078], ["Ga", 0.4763, 0.288, 0.9992], ["Ga", 0.7405, 0.9716, 0.9955], ["Ga", 0.5253, 0.7384, 0.0055], ["Ga", 0.7268, 0.5293, 0.0021], ["O", 0.6224, 0.9954, 0.5609], ["O", 0.2754, 0.6542, 0.8699], ["O", 0.7077, 0.8469, 0.7618], ["O", 0.647, 0.6157, 0.4142], ["B", 0.9943, 0.1136, 0.5477], ["O", 0.4252, 0.5499, 0.5007], ["O", 0.5374, 0.4725, 0.8025], ["O", 0.5783, 0.4063, 0.6657], ["O", 0.1491, 0.0821, 0.4097], ["B", 0.0795, 0.7253, 0.5178], ["O", 0.3481, 0.5446, 0.612], ["O", 0.438, 0.8756, 0.9817], ["O", 0.8096, 0.7659, 0.4406], ["B", 0.5361, 0.6928, 0.8111], ["O", 0.3514, 0.8521, 0.4791], ["B", 0.4975, 0.2161, 0.4976], ["B", 0.3561, 0.6079, 0.8463], ["O", 0.5598, 0.0507, 0.6365], ["B", 0.6282, 0.8843, 0.5751], ["B", 0.5454, 0.9327, 0.6371], ["B", 0.6882, 0.2538, 0.4689], ["B", 0.8499, 0.9927, 0.6826], ["O", 0.9136, 0.4816, 0.577], ["B", 0.9229, 0.3707, 0.5901], ["B", 0.8224, 0.3178, 0.8828], ["B", 0.99, 0.7696, 0.5817], ["B", 0.553, 0.034, 0.5319], ["B", 0.1073, 0.7039, 0.805], ["O", 0.9433, 0.2753, 0.9511], ["B", 0.1988, 0.5927, 0.4381], ["B", 0.0667, 0.2142, 0.6046], ["B", 0.4593, 0.7719, 0.6749], ["B", 0.5975, 0.8659, 0.7716], ["O", 0.9207, 0.8829, 0.4823], ["O", 0.7303, 0.5226, 0.7842], ["O", 0.6225, 0.6341, 0.9824], ["B", 0.9928, 0.9264, 0.6356], ["B", 0.4357, 0.9969, 0.7943], ["B", 0.4661, 0.2011, 0.8196], ["B", 0.8605, 0.5891, 0.573], ["B", 0.4373, 0.4221, 0.8183], ["B", 0.7137, 0.3174, 0.6048], ["O", 0.4842, 0.7279, 0.7108], ["O", 0.8824, 0.4131, 0.4167], ["B", 0.7335, 0.2971, 0.7453], ["B", 0.3078, 0.3477, 0.9467], ["B", 0.88, 0.8612, 0.4466], ["O", 0.2838, 0.1226, 0.9028], ["B", 0.1601, 0.6888, 0.8668], ["O", 0.017, 0.6266, 0.5061], ["O", 0.5262, 0.7557, 0.7746], ["O", 0.1031, 0.4383, 0.5204], ["O", 0.7397, 0.2722, 0.8594], ["O", 0.1115, 0.7643, 0.8914], ["O", 0.9259, 0.2051, 0.5352], ["O", 0.4371, 0.6862, 0.8306], ["B", 0.0052, 0.0221, 0.8451], ["O", 0.0289, 0.9074, 0.8511], ["B", 0.0151, 0.221, 0.8744], ["B", 0.0273, 0.8503, 0.8856], ["B", 0.3192, 0.0485, 0.9313], ["B", 0.449, 0.9233, 0.478], ["O", 0.038, 0.6919, 0.7744], ["B", 0.1301, 0.0954, 0.7285], ["O", 0.6703, 0.3264, 0.7764], ["O", 0.64, 0.2228, 0.6099], ["B", 0.3214, 0.1971, 0.4596], ["O", 0.9488, 0.4491, 0.478], ["B", 0.438, 0.7461, 0.7439], ["B", 0.5008, 0.961, 0.9596], ["O", 0.5376, 0.2726, 0.9527], ["O", 0.278, 0.2804, 0.4367], ["O", 0.4105, 0.1088, 0.8029], ["O", 0.5446, 0.577, 0.6306], ["O", 0.9983, 0.0088, 0.5292], ["O", 0.7626, 0.264, 0.4992], ["O", 0.7074, 0.3517, 0.713], ["B", 0.0244, 0.5085, 0.5012], ["B", 0.6435, 0.4384, 0.7875], ["B", 0.6702, 0.6799, 0.5515], ["O", 0.0007, 0.0587, 0.8075], ["B", 0.9204, 0.8509, 0.9461], ["O", 0.851, 0.0785, 0.4881], ["B", 0.2811, 0.5169, 0.5826], ["O", 0.1968, 0.7853, 0.8043], ["B", 0.6376, 0.319, 0.6837], ["B", 0.2908, 0.8221, 0.7855], ["O", 0.6717, 0.4307, 0.6072], ["B", 0.9252, 0.9889, 0.4992], ["B", 0.1814, 0.4727, 0.5459], ["O", 0.5788, 0.8593, 0.6093], ["B", 0.8554, 0.3572, 0.9476], ["O", 0.0067, 0.1196, 0.742], ["O", 0.4988, 0.8827, 0.6689], ["O", 0.3156, 0.0789, 0.451], ["O", 0.7836, 0.9345, 0.7086], ["O", 0.2529, 0.695, 0.4286], ["B", 0.741, 0.6304, 0.8009], ["O", 0.6137, 0.99, 0.9645], ["O", 0.2589, 0.5218, 0.4626], ["B", 0.1219, 0.0954, 0.6601], ["O", 0.7555, 0.508, 0.4612], ["O", 0.3362, 0.3855, 0.9824], ["B", 0.6696, 0.5875, 0.4519], ["O", 0.2659, 0.4071, 0.5657], ["O", 0.2108, 0.2817, 0.9398], ["O", 0.8429, 0.6905, 0.7983], ["O", 0.5586, 0.6412, 0.542], ["O", 0.2387, 0.014, 0.9566], ["O", 0.9109, 0.6839, 0.5904], ["O", 0.5479, 0.1523, 0.5259], ["O", 0.0481, 0.7819, 0.5496], ["B", 0.8934, 0.1522, 0.726], ["O", 0.1745, 0.1107, 0.6957], ["O", 0.3254, 0.7637, 0.7531], ["O", 0.1707, 0.0565, 0.7625], ["O", 0.8799, 0.9413, 0.6503], ["O", 0.5598, 0.3253, 0.8887], ["O", 0.0893, 0.5648, 0.4256], ["O", 0.0913, 0.6464, 0.8373], ["B", 0.5289, 0.6066, 0.507], ["O", 0.8295, 0.2975, 0.5992], ["O", 0.5701, 0.2733, 0.4733], ["O", 0.1311, 0.2449, 0.8801], ["O", 0.17, 0.7674, 0.4974], ["O", 0.7583, 0.598, 0.5535], ["O", 0.3794, 0.2236, 0.4922], ["O", 0.4366, 0.0195, 0.9328], ["O", 0.3102, 0.9286, 0.4044], ["B", 0.3797, 0.5217, 0.466], ["O", 0.8293, 0.4172, 0.9799], ["O", 0.7309, 0.2255, 0.4354], ["O", 0.4107, 0.3072, 0.8153], ["O", 0.8634, 0.929, 0.968], ["B", 0.9223, 0.7188, 0.7712], ["O", 0.9075, 0.9319, 0.4176], ["O", 0.5477, 0.9683, 0.7806], ["O", 0.4536, 0.4917, 0.4381], ["O", 0.055, 0.1224, 0.5805], ["O", 0.5184, 0.9507, 0.4479], ["O", 0.4913, 0.9524, 0.5127], ["O", 0.3513, 0.9147, 0.7992], ["O", 0.6904, 0.7964, 0.5585], ["O", 0.0833, 0.9855, 0.6535], ["B", 0.4968, 0.3212, 0.921], ["B", 0.2308, 0.8482, 0.4769], ["O", 0.1695, 0.9261, 0.4545], ["O", 0.0327, 0.327, 0.5977], ["O", 0.8247, 0.2162, 0.7482], ["O", 0.1992, 0.5843, 0.5628], ["O", 0.0178, 0.8525, 0.6085], ["B", 0.8471, 0.1838, 0.5069], ["O", 0.3852, 0.3699, 0.9185], ["O", 0.8786, 0.1089, 0.6914], ["B", 0.0591, 0.0741, 0.7772], ["O", 0.6276, 0.2023, 0.6753], ["B", 0.4289, 0.6098, 0.6303], ["O", 0.1176, 0.1921, 0.6389], ["B", 0.7958, 0.855, 0.7361], ["B", 0.6211, 0.2603, 0.864], ["B", 0.8621, 0.4598, 0.4528], ["O", 0.7932, 0.372, 0.9153], ["B", 0.2074, 0.2142, 0.9072], ["O", 0.9378, 0.311, 0.8722], ["B", 0.6083, 0.1585, 0.6398], ["O", 0.9466, 0.8868, 0.91], ["O", 0.3963, 0.7073, 0.6505], ["B", 0.2342, 0.0047, 0.4315], ["O", 0.3584, 0.4927, 0.8365], ["O", 0.9569, 0.7432, 0.9566], ["B", 0.596, 0.4692, 0.6337], ["O", 0.9803, 0.1044, 0.8706], ["O", 0.5656, 0.1849, 0.8397], ["O", 0.6039, 0.6377, 0.4785], ["O", 0.1445, 0.597, 0.9817], ["O", 0.8932, 0.7866, 0.7406], ["O", 0.6483, 0.6771, 0.8217]]}, "structure_after_r2scan": {"lattice_angstrom": [[11.336, 0.0, 0.0], [0.0, 11.336, 0.0], [0.0, 0.0, 36.089]], "sites_fractional": [["Ga", 0.0078, 0.002, 0.3896], ["Ga", 0.2256, 0.2142, 0.3928], ["Ga", 0.9968, 0.4904, 0.3905], ["Ga", 0.2496, 0.7743, 0.3859], ["Ga", 0.4668, 0.9696, 0.4002], ["Ga", 0.7701, 0.2856, 0.3907], ["Ga", 0.5031, 0.5257, 0.3917], ["Ga", 0.7397, 0.7348, 0.3934], ["As", 0.1259, 0.3648, 0.3544], ["As", 0.3835, 0.1237, 0.3561], ["As", 0.1118, 0.8734, 0.3473], ["As", 0.3763, 0.6375, 0.3509], ["As", 0.6201, 0.3845, 0.3541], ["As", 0.879, 0.1367, 0.3549], ["As", 0.62, 0.8757, 0.3582], ["As", 0.8741, 0.6228, 0.3532], ["Ga", 0.0006, 0.2504, 0.3129], ["Ga", 0.2537, 0.0024, 0.3149], ["Ga", 0.9927, 0.7434, 0.3119], ["Ga", 0.2514, 0.4995, 0.3151], ["Ga", 0.5005, 0.2504, 0.3152], ["Ga", 0.7487, 0.0025, 0.3171], ["Ga", 0.5068, 0.7558, 0.3133], ["Ga", 0.7485, 0.5008, 0.3138], ["As", 0.125, 0.125, 0.2749], ["As", 0.375, 0.375, 0.2749], ["As", 0.125, 0.625, 0.2749], ["As", 0.375, 0.875, 0.2749], ["As", 0.625, 0.125, 0.2749], ["As", 0.875, 0.375, 0.2749], ["As", 0.625, 0.625, 0.2749], ["As", 0.875, 0.875, 0.2749], ["Ga", 0.0, 0.0, 0.2356], ["Ga", 0.25, 0.25, 0.2356], ["Ga", 0.0, 0.5, 0.2356], ["Ga", 0.25, 0.75, 0.2356], ["Ga", 0.5, 0.0, 0.2356], ["Ga", 0.75, 0.25, 0.2356], ["Ga", 0.5, 0.5, 0.2356], ["Ga", 0.75, 0.75, 0.2356], ["As", 0.125, 0.375, 0.1963], ["As", 0.375, 0.125, 0.1963], ["As", 0.125, 0.875, 0.1963], ["As", 0.375, 0.625, 0.1963], ["As", 0.625, 0.375, 0.1963], ["As", 0.875, 0.125, 0.1963], ["As", 0.625, 0.875, 0.1963], ["As", 0.875, 0.625, 0.1963], ["Ga", 0.0, 0.25, 0.1571], ["Ga", 0.25, 0.0, 0.1571], ["Ga", 0.0, 0.75, 0.1571], ["Ga", 0.25, 0.5, 0.1571], ["Ga", 0.5, 0.25, 0.1571], ["Ga", 0.75, 0.0, 0.1571], ["Ga", 0.5, 0.75, 0.1571], ["Ga", 0.75, 0.5, 0.1571], ["As", 0.125, 0.125, 0.1178], ["As", 0.375, 0.375, 0.1178], ["As", 0.125, 0.625, 0.1178], ["As", 0.375, 0.875, 0.1178], ["As", 0.625, 0.125, 0.1178], ["As", 0.875, 0.375, 0.1178], ["As", 0.625, 0.625, 0.1178], ["As", 0.875, 0.875, 0.1178], ["Ga", 0.9997, 0.0004, 0.0744], ["Ga", 0.2504, 0.2427, 0.0782], ["Ga", 0.9989, 0.4981, 0.079], ["Ga", 0.25, 0.7503, 0.0786], ["Ga", 0.5028, 0.0006, 0.079], ["Ga", 0.7493, 0.2486, 0.0779], ["Ga", 0.4985, 0.5028, 0.0805], ["Ga", 0.7609, 0.7443, 0.08], ["As", 0.1181, 0.3656, 0.0399], ["As", 0.3794, 0.1214, 0.0372], ["As", 0.131, 0.8624, 0.0345], ["As", 0.3791, 0.6259, 0.0406], ["As", 0.6261, 0.3871, 0.0418], ["As", 0.8582, 0.1223, 0.0334], ["As", 0.6345, 0.8701, 0.0443], ["As", 0.8843, 0.6264, 0.0388], ["Ga", 0.9623, 0.28, 0.0008], ["Ga", 0.2924, 0.9559, 0.0004], ["Ga", 0.0442, 0.6959, 0.9964], ["Ga", 0.2459, 0.4986, 0.0066], ["Ga", 0.4853, 0.2817, 0.0056], ["Ga", 0.738, 0.9711, 0.9949], ["Ga", 0.5278, 0.736, 0.005], ["Ga", 0.7305, 0.5304, 0.0023], ["O", 0.5974, 0.9925, 0.5652], ["O", 0.2655, 0.6576, 0.8648], ["O", 0.6622, 0.8074, 0.7346], ["O", 0.6324, 0.6161, 0.4131], ["B", 0.9447, 0.109, 0.5499], ["O", 0.4124, 0.5379, 0.4984], ["O", 0.5581, 0.4754, 0.8157], ["O", 0.5519, 0.4103, 0.6701], ["O", 0.1454, 0.0713, 0.4091], ["B", 0.0733, 0.7185, 0.5155], ["O", 0.3409, 0.5252, 0.6074], ["O", 0.4385, 0.8746, 0.9804], ["O", 0.7988, 0.7589, 0.4397], ["B", 0.4957, 0.7054, 0.7969], ["O", 0.3477, 0.8389, 0.4794], ["B", 0.4768, 0.1978, 0.4971], ["B", 0.3443, 0.6062, 0.8421], ["O", 0.4987, 0.0715, 0.6367], ["B", 0.6015, 0.8857, 0.5818], ["B", 0.4891, 0.9525, 0.6373], ["B", 0.6615, 0.2364, 0.4624], ["B", 0.8249, 0.0116, 0.6739], ["O", 0.8869, 0.4908, 0.5756], ["B", 0.881, 0.379, 0.5877], ["B", 0.8455, 0.3359, 0.8807], ["B", 0.9757, 0.7765, 0.576], ["B", 0.5388, 0.0245, 0.5329], ["B", 0.0911, 0.7768, 0.8053], ["O", 0.9563, 0.2828, 0.9496], ["B", 0.1883, 0.585, 0.4368], ["B", 0.0186, 0.2166, 0.6058], ["B", 0.3834, 0.7868, 0.6645], ["B", 0.5664, 0.8491, 0.7509], ["O", 0.9018, 0.8774, 0.4829], ["O", 0.7255, 0.5468, 0.7849], ["O", 0.6258, 0.633, 0.9812], ["B", 0.9732, 0.9421, 0.6284], ["B", 0.4576, 0.0143, 0.7827], ["B", 0.5023, 0.2053, 0.8185], ["B", 0.8347, 0.5979, 0.5684], ["B", 0.4556, 0.4207, 0.8274], ["B", 0.6668, 0.3316, 0.6031], ["O", 0.3909, 0.7365, 0.7001], ["O", 0.8694, 0.4054, 0.4164], ["B", 0.7203, 0.3012, 0.7479], ["B", 0.3398, 0.3424, 0.947], ["B", 0.8691, 0.8539, 0.4459], ["O", 0.283, 0.1208, 0.9016], ["B", 0.1582, 0.7133, 0.8627], ["O", 0.0025, 0.623, 0.5066], ["O", 0.4778, 0.7578, 0.7594], ["O", 0.0797, 0.4302, 0.5195], ["O", 0.7638, 0.287, 0.8569], ["O", 0.1167, 0.7875, 0.8887], ["O", 0.8884, 0.2025, 0.534], ["O", 0.3974, 0.6768, 0.8142], ["B", 0.0059, 0.0445, 0.8469], ["O", 0.0142, 0.9274, 0.8519], ["B", 0.0394, 0.2458, 0.8737], ["B", 0.0244, 0.868, 0.8864], ["B", 0.3209, 0.0481, 0.9309], ["B", 0.4463, 0.9095, 0.4773], ["O", 0.0126, 0.7848, 0.7767], ["B", 0.1118, 0.1019, 0.727], ["O", 0.6817, 0.3437, 0.7809], ["O", 0.5932, 0.2361, 0.6081], ["B", 0.3065, 0.1844, 0.4606], ["O", 0.9255, 0.4493, 0.4781], ["B", 0.3734, 0.7728, 0.7343], ["B", 0.5026, 0.9556, 0.9579], ["O", 0.5613, 0.2417, 0.9626], ["O", 0.2609, 0.2688, 0.4388], ["O", 0.4706, 0.1282, 0.7908], ["O", 0.5072, 0.5864, 0.6398], ["O", 0.9468, 0.0004, 0.5342], ["O", 0.7382, 0.2596, 0.4921], ["O", 0.6742, 0.3449, 0.7165], ["B", 0.0041, 0.5052, 0.5001], ["B", 0.6535, 0.4528, 0.7939], ["B", 0.6383, 0.6819, 0.5523], ["O", 0.996, 0.0803, 0.8086], ["B", 0.9267, 0.8477, 0.9479], ["O", 0.8273, 0.0728, 0.4856], ["B", 0.2629, 0.5011, 0.5803], ["O", 0.1849, 0.8558, 0.806], ["B", 0.6109, 0.318, 0.6853], ["B", 0.2758, 0.8796, 0.7839], ["O", 0.6258, 0.4441, 0.6094], ["B", 0.8933, 0.9818, 0.4999], ["B", 0.1588, 0.4609, 0.5447], ["O", 0.5542, 0.8751, 0.6173], ["B", 0.8693, 0.3654, 0.9465], ["O", 0.9892, 0.1203, 0.7411], ["O", 0.4101, 0.9036, 0.6626], ["O", 0.3119, 0.0678, 0.4501], ["O", 0.7462, 0.9444, 0.694], ["O", 0.2471, 0.6836, 0.4263], ["B", 0.7162, 0.6633, 0.794], ["O", 0.619, 0.9726, 0.9599], ["O", 0.2487, 0.5089, 0.4596], ["B", 0.095, 0.0988, 0.6583], ["O", 0.7331, 0.4982, 0.4588], ["O", 0.3589, 0.3863, 0.9821], ["B", 0.6522, 0.5834, 0.4501], ["O", 0.2344, 0.39, 0.5664], ["O", 0.2352, 0.2929, 0.9374], ["O", 0.8123, 0.7339, 0.7915], ["O", 0.5298, 0.649, 0.5396], ["O", 0.2407, 0.0142, 0.956], ["O", 0.8891, 0.696, 0.5819], ["O", 0.5319, 0.1421, 0.5264], ["O", 0.0491, 0.7825, 0.5471], ["B", 0.8758, 0.1536, 0.7253], ["O", 0.1514, 0.1109, 0.6937], ["O", 0.2801, 0.826, 0.749], ["O", 0.1594, 0.0788, 0.7616], ["O", 0.8601, 0.976, 0.6403], ["O", 0.6083, 0.2663, 0.8997], ["O", 0.0742, 0.5637, 0.427], ["O", 0.0889, 0.6917, 0.8311], ["B", 0.5101, 0.6035, 0.5046], ["O", 0.7808, 0.3128, 0.5946], ["O", 0.5427, 0.2411, 0.4686], ["O", 0.1555, 0.2687, 0.8778], ["O", 0.1644, 0.7508, 0.4942], ["O", 0.7285, 0.6009, 0.5512], ["O", 0.3581, 0.208, 0.495], ["O", 0.4386, 0.0199, 0.9316], ["O", 0.3084, 0.9194, 0.4035], ["B", 0.3693, 0.5086, 0.463], ["O", 0.8346, 0.4168, 0.9791], ["O", 0.7017, 0.2114, 0.4287], ["O", 0.4347, 0.3053, 0.8218], ["O", 0.8663, 0.9124, 0.9724], ["B", 0.896, 0.7826, 0.7693], ["O", 0.9036, 0.9235, 0.4177], ["O", 0.5434, 0.9608, 0.7602], ["O", 0.4457, 0.4792, 0.4358], ["O", 0.9991, 0.1205, 0.5843], ["O", 0.5138, 0.9367, 0.4474], ["O", 0.4903, 0.9385, 0.5124], ["O", 0.3636, 0.952, 0.7956], ["O", 0.6561, 0.7895, 0.568], ["O", 0.0653, 0.9879, 0.6497], ["B", 0.5328, 0.2807, 0.929], ["B", 0.2278, 0.8345, 0.4749], ["O", 0.1674, 0.9129, 0.4531], ["O", 0.9853, 0.3284, 0.5986], ["O", 0.8098, 0.2174, 0.7482], ["O", 0.188, 0.5731, 0.5599], ["O", 0.9935, 0.859, 0.604], ["B", 0.8181, 0.1797, 0.5031], ["O", 0.4291, 0.3396, 0.921], ["O", 0.8617, 0.1164, 0.6903], ["B", 0.0482, 0.0907, 0.7774], ["O", 0.6053, 0.2051, 0.673], ["B", 0.3973, 0.611, 0.6265], ["O", 0.0779, 0.1991, 0.6394], ["B", 0.7604, 0.8663, 0.7215], ["B", 0.6541, 0.2461, 0.8668], ["B", 0.8418, 0.4537, 0.4514], ["O", 0.8148, 0.3887, 0.9129], ["B", 0.2259, 0.2247, 0.9057], ["O", 0.9612, 0.3344, 0.8693], ["B", 0.5652, 0.1703, 0.6378], ["O", 0.9456, 0.8966, 0.9118], ["O", 0.3492, 0.718, 0.6359], ["B", 0.2315, 0.9934, 0.43], ["O", 0.3702, 0.4898, 0.8433], ["O", 0.9755, 0.7417, 0.9536], ["B", 0.5599, 0.4781, 0.6387], ["O", 0.0029, 0.1279, 0.8725], ["O", 0.596, 0.1806, 0.8397], ["O", 0.5891, 0.634, 0.4777], ["O", 0.1519, 0.5912, 0.9795], ["O", 0.8671, 0.8432, 0.737], ["O", 0.6099, 0.7108, 0.8065]]}, "definitions": "The barrier for holes is the channel's valence edge less the insulator's, and that for electrons is the insulator's conduction edge less the channel's. By our own rule, the glass's valence edge passes over one filled level for every 20 anions, which in oxides usually puts it 0.2 to 0.7 eV under the highest, and with nitrogen can put it further. Its conduction edge passes over up to as many empty levels that are spread over fewer than ten atoms.", "run_times": ["r²SCAN and HSE06 on the channel's crystal in our DFT code (8 atoms): 46 s on 16 vCPUs (Intel Xeon).", "melt, quench and vibrations of the glass with PET-MAD, 6 runs (130 atoms): 1,594 to 1,760 s each on 4 vCPUs (Intel Xeon).", "r²SCAN relaxation of the glass in our DFT code, 6 runs (130 atoms): 505 to 1,236 s each on 16 vCPUs (AMD EPYC, Intel Xeon).", "levels of the glass in our DFT code, once with HSE06 and twice with dielectric-dependent PBE0, 6 runs (130 atoms): 222 to 370 s each on 16 vCPUs (AMD EPYC, Intel Xeon).", "melt and quench of the insulator on the channel with PET-MAD, 9 runs (265 atoms): 670 to 4,117 s each on 16 vCPUs (AMD EPYC, Intel Xeon).", "r²SCAN relaxation of the stack in our DFT code, 9 runs (265 atoms): 234 to 648 s each on 16 vCPUs (AMD EPYC, Intel Xeon).", "melt and quench of the insulator on the channel with PET-MAD, with no result as it passed its time limit: 21,604 s on 16 vCPUs (AMD EPYC)."]}